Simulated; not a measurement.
{"formula": "Cu6TaNbSe8", "space_group": "F-43m", "property": "point defect", "of": {"defect": "W on Ta's site"}, "method": {"name": "DD-RSH-CAM supercell at one k-point, with the atoms held where r²SCAN left them after a search in PBEsol, and corrected for its size", "program": "VASP 6.6.1, with our DFT code for the band gap and the permittivities, and pydefect 0.10.1 for the correction", "known_error": "Seventeen donors' levels were 0.19 eV from measured ones on average, but the six deeper than 0.1 eV were 0.4 off and the worst 1.7."}, "notes": ["Where W has a partly filled d or f shell, its levels are less sure, since its structures and spins come from semilocal functionals, and a hybrid too can misplace such a shell.", "Each charge's spin was chosen at a k-point that splits degenerate levels, and in PBEsol unless another came close there, so a higher one may be the true one. Only the nearest neighbours are listed, so longer bonds may be left out.", "Spin–orbit coupling is left out, though it is strong in the 5d shell of W, so any level or spin that involves that shell is less sure.", "The remaining notes are on the crystal's structure and ground state.", "r²SCAN puts Cu's and Ag's filled d levels too high, so such a compound's gap is typically 0.6 to 1.1 eV too narrow, and can close."], "caution": "Some of these results are doubtful; see the notes after them.", "values": {"host_band_gap_eV": 2.73, "stable_charges": [1, 0, -1], "further_charges_may_be_stable": true, "transition_levels": [{"charges": "+1/0", "above_valence_band_eV": 1.53, "below_conduction_band_eV": 1.2}, {"charges": "0/-1", "above_valence_band_eV": 2.51, "below_conduction_band_eV": 0.23}]}, "structure": {"cell": {"a": 11.33}, "sites": [["Cu", "24f", 0.2503, 0, 0], ["Ta", "4a", 0, 0, 0], ["Nb", "4b", 0.5, 0.5, 0.5], ["Se", "16e", 0.1245, 0.1245, 0.1245], ["Se", "16e", 0.6247, 0.6247, 0.6247]], "relaxed_in": "r²SCAN", "starting_structure": "a calculated one from the Materials Project"}, "ground_state": {"method": "r²SCAN", "program": "our DFT code", "energy_above_hull_meV_per_atom": 0, "magnetic_order": "none"}, "notes_on_the_results": {"notes": ["Charges from +1 to −3 were calculated, in a supercell of 64 atoms whose images lie 11.3 Å apart. There, at one mean-value k-point, away from Γ, VASP relaxed 19 defect structures with PBEsol, and then, with r²SCAN, the best at each charge that the defect held. A relaxation stops, often at its first step in the second functional, once it is predicted to gain under 4 meV more in the first or 8 meV in the second, and that gain is counted. One that runs out of steps may have up to 50 meV left. The size correction (after Kumagai and Oba) uses a static permittivity of 7.0.", "VASP then ran DD-RSH-CAM on four of the defect's structures and on the perfect cell, with the atoms held. Those are the states that were stable in r²SCAN or might become so, with any other spin that lay lowest in PBEsol but that neither of the two could hold, and the hybrid hasn't tested any other charge. The valence-band top is the perfect cell's highest level, moved by r²SCAN's step from its k-point to the true top, and the gap of 2.7 eV is DD-RSH-CAM's by our DFT code. These values leave out spin–orbit coupling, which narrows the ground state's gap by 0.02 eV. DD-RSH-CAM's share of exact exchange falls from 100% at short range to 15% at long range, which is the inverse of the crystal's electronic permittivity, and is half way between at 0.4 Å. Where a band edge is made of d levels whose shell isn't full, DD-RSH-CAM's gap can be far too wide: by 1 to 3 eV in the monoxides from MnO to NiO (Liu et al., 2020, J. Phys.: Condens. Matter 32, 015502). In our tests it is 0.7 eV too wide in TiO₂, whose shell is empty, and in LiCoO₂, whose cobalt has no moment, it is 6.5 eV where HSE06 gives 4.2. In our tests DD-RSH-CAM gives Cu₂O its measured gap, but makes those of CuCl, CuBr and CuI 0.5 to 0.8 eV too wide.", "As the Fermi level rises through the gap, the defect's charge goes from +1 to 0, then −1. (+1/0) lies 1.53 eV above the valence-band top and 1.20 eV below the conduction-band bottom. (0/−1) lies 2.51 eV above the valence-band top and 0.23 eV below the conduction-band bottom.", "Counting from the valence-band top, the study from r²SCAN's energies, in HSE06's gap of 2.3 eV, has (+1/0) at 1.37 eV. That puts (+1/0) 0.93 eV below HSE06's conduction-band bottom. That study's energy at a charge of 0 isn't plain r²SCAN's, whose self-interaction tends to spread a carrier. The trapped electron's energy is taken from its orbital, as calculated in the same structure without that carrier. Not all of that study's levels are settled.", "At a charge of +1, it has 4 Se at 2.39 Å and 6 Cu at 2.82 Å, where Ta had 4 Se at 2.44 Å and 6 Cu at 2.84 Å. At a charge of 0, with one unpaired electron and 79% of the atoms' spin on one W, it has 4 Se at 2.42 Å and 6 Cu at 2.83 Å, where Ta had 4 Se at 2.44 Å and 6 Cu at 2.84 Å. At a charge of −1, with two unpaired electrons and 80% of the atoms' spin on one W, it has 4 Se at 2.45 Å and 6 Cu at 2.83 Å, where Ta had 4 Se at 2.44 Å and 6 Cu at 2.84 Å.", "With self-interaction taken out, the study in r²SCAN traps an electron 0.93 eV from the conduction-band bottom, at a charge of 0. Methods can differ by half an eV or more on such a carrier, even on one structure.", "No starting structure put a second electron into the first one's distortion, so a state with two may lie lower than any here, which would deepen its level or add one."]}, "run_times": {"this_property": ["Our DFT code, r²SCAN DFPT permittivity and Born charges with their ground state (16 atoms, 4×4×4 k-mesh, further k-points of its own for the field's response): 22 s on 16 vCPUs (AMD EPYC).", "Our DFT code, RPA@r²SCAN dielectric matrix at one q-point with its ground state (16 atoms, 1 k-point, 1,517 empty bands, 150 eV screening cutoff): 28 s on 16 vCPUs (AMD EPYC).", "Our DFT code, DD-RSH-CAM single point (16 atoms, 3×3×3 k-mesh): 59 s on 16 vCPUs (AMD EPYC).", "Our DFT code, DD-RSH-CAM's screened stand-in single point with band energies (16 atoms, 3×3×3 k-mesh, bands at 1 k-point): 85 s on 16 vCPUs (AMD EPYC).", "Our DFT code, r²SCAN single point (16 atoms, 3×3×3 k-mesh): 14 s on 4 vCPUs (AMD EPYC).", "Our DFT code, HSE06 single point with band energies (16 atoms, 3×3×3 k-mesh, bands at 1 k-point): 56 s on 16 vCPUs (AMD EPYC).", "Our DFT code, r²SCAN single point with band energies (16 atoms, 4×4×4 k-mesh, bands at 4 k-points): 25 s on 4 vCPUs (AMD EPYC).", "Our DFT code, r²SCAN DFPT Γ-point phonons, permittivity and Born charges with their ground state (16 atoms, 4×4×4 k-mesh, further k-points of its own for the field's response): 63 s on 16 vCPUs (AMD EPYC).", "pydefect, finite-size charge corrections, 27 runs: 2 to 4 s each on 4 vCPUs, summing to 64 s.", "Its runs, timed or not, include those on the perfect crystal, and the semilocal search for the defect's structures."]}}